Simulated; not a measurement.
{"formula": "LiCo5Se8", "space_group": "F-43m", "property": "electric field gradients and quadrupole couplings", "method": {"name": "r²SCAN", "program": "dft", "known_error": "In our tests on 74 crystals, none a known magnet or with a U, 83 quadrupole couplings lay typically 10% from the measured ones, but small ones can be far off, and in four salts with nearly degenerate d orbitals Fe's Mössbauer splittings were mostly 1.6 to 3 times too large."}, "notes": ["The gradients are for atoms at rest. Vzz is the tensor's principal value of largest size. A coupling is the size of eQVzz/h, for the isotope's tabulated quadrupole moment Q (Stone, IAEA, INDC(NDS)-0833, 2021). A site's number counts its element's sites in the structure's order.", "The gradients are those of the magnetic state, whose order, uneven filling of the orbitals or slight distortion can give a site a gradient or an asymmetry that the structure's symmetry forbids. Where it makes a site's atoms differ, the largest is given. An NQR line leaves out the hyperfine field of that order, which would split it.", "The remaining notes are on the crystal's structure and ground state.", "Without a U, r²SCAN can turn an insulating sulfide or selenide with moments into a metal, as r²SCAN did GaV₄S₈ in our tests, though most such metals had no gap in HSE06 either.", "r²SCAN can give a metal moments that are too large, or that the real one lacks, and can choose the wrong order."], "caution": "Some of these results are doubtful; see the notes after them.", "values": {"sites": {"Li": {"Vzz_1e21_V_per_m2": 0.0}, "Co1": {"Vzz_1e21_V_per_m2": 0.0}, "Co2": {"Vzz_1e21_V_per_m2": -1.54, "asymmetry": 0.0, "Vzz_axis": "along ⟨111⟩", "isotope": "59Co", "quadrupole_coupling_size_MHz": 15.7, "highest_NQR_line_MHz": 3.36}, "Se1": {"Vzz_1e21_V_per_m2": 2.24, "asymmetry": 0.0}, "Se2": {"Vzz_1e21_V_per_m2": -6.75, "asymmetry": 0.0}}}, "structure": {"cell": {"a": 10.033}, "sites": [["Li", "4a", 0, 0, 0], ["Co", "4c", 0.25, 0.25, 0.25], ["Co", "16e", 0.6269, 0.6269, 0.6269], ["Se", "16e", 0.3862, 0.3862, 0.3862], ["Se", "16e", 0.8603, 0.8603, 0.8603]], "relaxed_in": "r²SCAN", "starting_structure": "a calculated one, made by putting other elements into a structure from the Materials Project or the Crystallography Open Database and relaxing it with the learned potential PET-OMat"}, "ground_state": {"method": "r²SCAN", "program": "dft", "energy_above_hull_meV_per_atom": 18, "magnetic_order": "ferromagnetic"}, "notes_on_the_results": {"notes": ["By Löwdin's projections, Co2's d orbitals hold 7.81 electrons, and dxy + dx²−y² − (dxz + dyz)/2 − dz² is −0.01, with z along the axis of Vzz. These counts move charge from anions to cations, so they compare only between sites with like neighbours, and to about 0.03 electron. A positive imbalance makes Vzz more positive, but uneven p orbitals, which aren't counted, often outweigh it.", "At Se1 and Se2, a coarser mesh of k-points may change the gradient by up to a quarter, or by 0.04 × 10²¹ V/m² where it is small.", "The remaining notes are on the crystal's structure and ground state.", "The Co ions lie on a symmetry axis and, by a rough count from the net moment, may have their d level partly filled. Uniform strains that split it led to no clearly lower state, but no run started from a Jahn–Teller distortion that alternates from ion to ion. So r²SCAN could have missed a gap that needs such a distortion, or an order of the orbitals or charges."]}, "run_times": {"this_property": ["r²SCAN single point with electric field gradients (14 atoms, 9×9×9 k-mesh, spin-polarised): 85 s on 16 vCPUs (Intel Xeon).", "r²SCAN single point with electric field gradients (14 atoms, 7×7×7 k-mesh, spin-polarised): 2.4 min on 4 vCPUs (Intel Xeon).", "r²SCAN single point (14 atoms, 8×8×8 k-mesh, spin-polarised): 79 s on 16 vCPUs (Intel Xeon).", "Together these used 53 vCPU-minutes."]}}